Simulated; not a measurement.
{"formula": "PbTiO3", "space_group": "P4mm", "property": "Seebeck coefficient against doping and temperature", "of": {"carriers": "holes"}, "method": {"name": "Boltzmann equation at a constant relaxation time, on HSE06's bands with spin–orbit coupling, as our own script fitted them to its levels and r²SCAN's", "program": "The DFT code and BoltzTraP2 26.3.1", "known_error": "In our only tests with gaps over 1 eV in r²SCAN, on three oxides and TiCoSb, whose gaps reach 2.2 eV, it fell short of all 14 measured coefficients, typically by a third."}, "notes": ["BoltzTraP2 interpolated the bands from 278 k-points that symmetry leaves distinct, and misses further points near the edges by about 1 meV.", "Each mass is that of one parabolic band with as many holes and the same conductivity or Seebeck coefficient.", "The values without an axis are for grains of all orientations side by side.", "While one sign of carrier conducts, the coefficient depends on how the relaxation time changes with energy, and not on its length. The second set of values has scattering in proportion to the density of states, which in doped crystals missed measurements by more, nearly always falling short, and sometimes had the wrong sign.", "The highest power factor is sought among the dopings of 10¹⁷ to 10²¹ per cm³ that give the coefficient the carriers' own sign, and leave the Fermi level within 0.5 eV of the gap.", "Doping only moves the Fermi level in the static crystal's bands, which is crude at 10²¹ per cm³. Phonon drag and polarons are left out, and whether the crystal can be so doped or so heated isn't calculated.", "The remaining notes are on the crystal's structure and ground state.", "The gap in r²SCAN is typically 20 to 30% too narrow, by our tests."], "caution": "The crystal's structure or ground state is in some doubt; see the notes after the results.", "values": {"net_doping_per_cm3": [1e+18, 1e+19, 1e+20, 1e+21], "seebeck_coefficient_microvolt_per_K": {"300 K": [486, 290, 115, 29], "600 K": [573, 376, 188, 58], "900 K": [627, 430, 237, 86]}, "seebeck_coefficient_with_scattering_by_density_of_states_microvolt_per_K": {"300 K": [444, 249, 80, 12], "600 K": [525, 328, 143, 26], "900 K": [574, 377, 186, 41]}, "seebeck_coefficient_by_axis_microvolt_per_K": {"a": {"300 K": [487, 290, 115, 29], "600 K": [574, 376, 188, 58], "900 K": [628, 430, 238, 86]}, "c": {"300 K": [482, 286, 114, 30], "600 K": [572, 375, 187, 58], "900 K": [627, 429, 237, 85]}}, "conductivity_over_relaxation_time_1e18_per_ohm_m_s": {"300 K": [0.05, 0.51, 5.0, 42], "600 K": [0.049, 0.49, 4.9, 42], "900 K": [0.047, 0.47, 4.7, 41]}, "conductivity_over_relaxation_time_by_axis_1e18_per_ohm_m_s": {"a": {"300 K": [0.062, 0.62, 6.2, 52], "600 K": [0.061, 0.61, 6.0, 51], "900 K": [0.059, 0.58, 5.8, 50]}, "c": {"300 K": [0.027, 0.27, 2.7, 22], "600 K": [0.026, 0.26, 2.6, 22], "900 K": [0.025, 0.25, 2.5, 21]}}, "fermi_level_below_the_valence_band_top_eV": {"300 K": [-0.08, -0.02, 0.07, 0.35], "600 K": [-0.22, -0.1, 0.05, 0.34], "900 K": [-0.38, -0.2, 0.0, 0.33]}, "conductivity_mass_in_electron_masses": {"300 K": [0.56, 0.56, 0.56, 0.67], "600 K": [0.57, 0.57, 0.58, 0.68], "900 K": [0.59, 0.6, 0.6, 0.7]}, "seebeck_mass_in_electron_masses": {"300 K": [0.94, 0.94, 0.92, 0.98], "600 K": [0.93, 0.93, 0.93, 0.99], "900 K": [0.94, 0.94, 0.95, 1.0]}, "highest_power_factor_over_relaxation_time_1e10_W_per_m_K2_s": {"300 K": 6.7, "600 K": 18, "900 K": 33}, "doping_at_that_power_factor_per_cm3": {"300 K": 7e+19, "600 K": 2e+20, "900 K": 4e+20}, "seebeck_coefficient_at_that_power_factor_microvolt_per_K": {"300 K": 134, "600 K": 134, "900 K": 137}, "gap_of_these_bands_eV": 3.04}, "structure": {"cell": {"a": 3.842, "c": 4.486}, "sites": [["Pb", "1a", 0, 0, 0], ["Ti", "1b", 0.5, 0.5, 0.4515], ["O", "1b", 0.5, 0.5, 0.8396], ["O", "2c", 0.5, 0, 0.3486]], "relaxed_in": "r²SCAN", "starting_structure": "a measured one from the Crystallography Open Database"}, "ground_state": {"method": "r²SCAN", "program": "dft", "energy_above_hull_meV_per_atom": 0, "magnetic_order": "none"}, "notes_on_the_results": {"notes": ["The bands are r²SCAN's, corrected by a fit to HSE06's own levels at 66 k-points. Near the edges the fit misses a point that is left out of it by about 3 meV, on average.", "The bands have a gap of 3.04 eV, against a gap of 2.13 eV in r²SCAN with spin–orbit coupling.", "Within 0.3 eV of their top, the valence bands have maxima at X (2 valleys). Valleys with a barrier of under 15 meV between them count as one.", "The remaining notes are on the crystal's structure and ground state.", "Its cell's c ends 8% longer than in the measured structure from which it began, which is beyond the usual error."]}, "run_times": {"this_property": ["r²SCAN+SOC single point with band energies, 5 runs (5 atoms, 150 k-points): from 16 s (bands at 5 k-points) to 29 s (bands at 82 k-points) on 4 vCPUs (AMD EPYC), summing to 1.9 min.", "r²SCAN+SOC single point with band energies (5 atoms, 150 k-points, bands at 129 k-points): 17 s on 16 vCPUs (AMD EPYC).", "Gaussian-process model of a hybrid's correction to the bands, 3 runs: 1 to 2 s each on 4 vCPUs (AMD EPYC), summing to 4 s.", "HSE06+SOC single point with band energies, 2 runs (5 atoms, 5×5×5 k-mesh, light settings): 2.5 min (bands at 20 k-points) and 5.3 min (bands at 28 k-points) on 16 vCPUs.", "BoltzTraP2, band interpolation and Boltzmann transport (5 atoms, 8 bands, 278 irreducible k-points): 10 s on 4 vCPUs (AMD EPYC).", "BoltzTraP2, band interpolation and search for valleys (5 atoms, 8 bands, 278 irreducible k-points): 5 s on 4 vCPUs (AMD EPYC).", "Together these used 2.3 vCPU-hours."]}}